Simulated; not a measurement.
{"formula": "FeRh4ZnAl2", "space_group": "P4/mmm", "property": "Bader charges", "method": {"name": "r²SCAN, with Bader's analysis of the density", "program": "our DFT code", "known_error": "In our tests on over 100 crystals, our DFT code's and VASP's mean charges of an element differed by 0.01 e in the median, and by about 0.3 e at most, in perchlorates, where our DFT code's match a calculation with all the electrons."}, "notes": ["Sites are numbered by element in the order of the structure's list, and are given only where an element's atoms differ by 0.05 e or more.", "A Bader charge is not an oxidation state: in a salt it's usually smaller, and in an alloy it also counts how the atoms share the space.", "Our own script averages the atoms' charges, and gives any maximum of the density on a bond between two like atoms of a non-metal or metalloid to those atoms.", "Electrons between the atoms, as in an electride, count as an atom's unless the density has a maximum there.", "The remaining notes are on the crystal's structure and ground state.", "r²SCAN puts the magnetic metals Cr, Fe and Co too low in energy beside many of their compounds, so one that has been made can seem unstable, most of all where that element is among its competing phases.", "r²SCAN can give a metal moments that are too large, or that the real one lacks, and can choose the wrong order."], "structure": {"cell": {"a": 4.214, "c": 5.965}, "sites": [["Fe", "1a", 0, 0, 0], ["Rh", "4i", 0, 0.5, 0.2481], ["Zn", "1d", 0.5, 0.5, 0.5], ["Al", "1b", 0, 0, 0.5], ["Al", "1c", 0.5, 0.5, 0]], "relaxed_in": "r²SCAN", "starting_structure": "a calculated one from the Open Quantum Materials Database"}, "values": {"mean_charges_e": {"Fe": 0.75, "Rh": -1.3, "Zn": 0.46, "Al": 2.0}, "charges_of_unlike_sites_e": {"Al1": 1.97, "Al2": 2.04}, "mean_basin_volumes_Å3": {"Fe": 9.9, "Rh": 18.8, "Zn": 10.3, "Al": 5.4}}, "ground_state": {"method": "r²SCAN", "program": "our DFT code", "energy_above_hull_meV_per_atom": 13, "magnetic_order": "ferromagnetic"}, "run_times": {"this_property": ["Our DFT code, r²SCAN single point with Bader charges (8 atoms, 810 k-points, spin-polarised): 54 s on 4 vCPUs (AMD EPYC)."]}}